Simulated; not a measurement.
{"formula": "MoCrP2", "space_group": "P6_3/mmc", "property": "Bader charges", "method": {"name": "r²SCAN, with Bader's analysis of the density", "program": "our DFT code", "known_error": "In our tests on over 100 crystals, our DFT code's and VASP's mean charges of an element differed by 0.01 e in the median, and by about 0.3 e at most, in perchlorates, where our DFT code's match a calculation with all the electrons."}, "notes": ["A Bader charge is not an oxidation state: in a salt it's usually smaller, and in an alloy it also counts how the atoms share the space.", "Our own script averages the atoms' charges, and gives any maximum of the density on a bond between two like atoms of a non-metal or metalloid to those atoms.", "Electrons between the atoms, as in an electride, count as an atom's unless the density has a maximum there.", "The remaining notes are on the crystal's structure and ground state.", "r²SCAN puts the magnetic metals Cr, Fe and Co too low in energy beside many of their compounds, so one that has been made can seem unstable, most of all where that element is among its competing phases.", "A non-collinear magnetic order, of which none was calculated, may be lower.", "r²SCAN can give a metal moments that are too large, or that the real one lacks, and can choose the wrong order."], "caution": "The crystal's structure or ground state is in some doubt; see the notes after the results.", "values": {"mean_charges_e": {"Mo": 0.89, "Cr": 1.01, "P": -0.95}, "mean_basin_volumes_Å3": {"Mo": 13.7, "Cr": 9.9, "P": 16.9}}, "structure": {"cell": {"a": 3.306, "c": 12.125}, "sites": [["Mo", "2b", 0, 0, 0.25], ["Cr", "2a", 0, 0, 0], ["P", "4f", "1/3", "2/3", 0.1224]], "relaxed_in": "r²SCAN", "starting_structure": "a calculated one, made by putting other elements into a structure from the Materials Project or the Crystallography Open Database and relaxing it with the learned potential PET-OMat"}, "ground_state": {"method": "r²SCAN", "program": "our DFT code", "energy_above_hull_meV_per_atom": 14, "magnetic_order": "antiferromagnetic"}, "notes_on_the_results": {"notes": ["The remaining notes are on the crystal's structure and ground state.", "In its magnetic order, a distortion strains the crystal by up to 0.4% and shifts atoms by up to 0.06 Å, which is averaged out in the structure that is given."]}, "run_times": {"this_property": ["Our DFT code, r²SCAN single point with Bader charges (32 atoms, 210 k-points, spin-polarised): 70 s on 16 vCPUs (AMD EPYC)."]}}